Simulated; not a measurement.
{"formula": "Zr2Ni2Cu2GaAl", "space_group": "P-4m2", "property": "optical response and colour of a metal", "method": {"name": "r²SCAN", "program": "dft", "known_error": "In our tests on 21 metals, its reflectance near 633 nm missed the measured one by 4 percentage points in the median, but by 19 to 28 in copper, TiN and AuAl₂, and in an earlier test by 38 in VN."}, "notes": ["The spectrum is that of independent particles, without local fields or spin–orbit coupling. The free electrons' damping isn't calculated, but taken as 0.1 eV. The transitions between bands are smeared by 0.1 eV, and their lifetimes, which would smooth peaks and dips, are left out.", "A reflectance is a flat surface's at normal incidence, and the colour is that of its mirror reflection in daylight. They and ε are means over polarisations. The film is free-standing and has that mean ε, and the sunlight is AM1.5G. The sphere is far smaller than the wavelength, and a value for a range is a mean over photon energy. The dip is the lowest clear local minimum from 390 to 750 nm, and its place is only rough.", "r²SCAN puts the filled d bands of Cu too high, so any transitions from them begin too low, in a true metal by some tenths of an eV.", "The lowest plasmon is taken as the first energy at which ε₁ rises through zero with an ε₂ under 2, or under 5 if that zero is sharp. The strongest peak of energy loss can lie far higher. Over 8 eV ε₁ often grazes zero, so the plasmon can be many eV wide, and another zero could have counted. Its energy hasn't been tested against measurement."], "values": {"unscreened_plasma_energy_of_free_electrons_eV": 3.41, "polarisation_of_plasmon_and_onset": "none, as they are those of the mean ε", "lowest_plasmon_eV": 15.4, "interband_onset_eV": null, "reflectance_percent": {"450 nm": 46, "550 nm": 40, "633 nm": 46, "650 nm": 47}, "permittivity_at_633_nm": {"ε1": 2.8, "ε2": 15}, "dip_in_reflectance": {"wavelength_nm": 510, "reflectance_percent": 40}, "interband_ε2": {"0.5 eV": 3.9, "0.75 eV": 49, "1 eV": 40, "1.25 eV": 29, "1.5 eV": 22, "2 eV": 14, "3 eV": 16, "5 eV": 13}, "colour_CIELAB": {"L*": 71, "a*": 6, "b*": -3, "C*": 7}, "sunlight_absorbed_by_an_opaque_piece_percent": 48, "daylight_through_a_10_nm_film_percent": 33, "width_of_hyperbolic_range_eV": 0.0, "absorption_of_a_small_sphere_in_water_um2_per_um3": {"400 to 700 nm": 12, "700 to 1350 nm": 5.6}, "mean_interband_ε2_from_800_to_2500_nm": 32}, "structure": {"cell": {"a": 4.332, "c": 6.132}, "sites": [["Zr", "1a", 0, 0, 0], ["Zr", "1c", 0.5, 0.5, 0.5], ["Ni", "2g", 0, 0.5, 0.2536], ["Cu", "2g", 0, 0.5, 0.7481], ["Ga", "1b", 0.5, 0.5, 0], ["Al", "1d", 0, 0, 0.5]], "relaxed_in": "r²SCAN", "starting_structure": "a calculated one from the Open Quantum Materials Database"}, "ground_state": {"method": "r²SCAN", "program": "dft", "energy_above_hull_meV_per_atom": 42, "magnetic_order": "none"}, "notes_on_the_results": {"notes": ["The mean ε₁ first rises through zero at 0.46 eV, but with an ε₂ of 13 that is too damped to count as a plasmon. The lowest zero that is sharp, or has little loss, is the plasmon at 15.40 eV.", "Up to 8 eV, the mean ε₂ of the transitions between bands has local peaks of 51 at 0.8 eV, 18 at 2.9 eV and 19 at 4.4 eV. It is already over 1 at 0.3 eV, the lowest energy that is looked at, so no onset is given. A clear window, in which it stays under 1 just above the plasmon, is looked for only where the plasmon lies under 5 eV.", "Between 0.5 and 5 eV, a small sphere of it in water absorbs with its most prominent peak at 2.12 eV, where its cross-section for each volume is 13 μm² per μm³ and ε is 4.0 + 13i. By 5 eV that cross-section has risen further, to 42. The sphere's plasmon needs ε₁ near −3.5 and a small ε₂.", "From 1.27 eV to 1.34 eV, ε₁ is negative for one polarisation and positive for another. But to count as hyperbolic it has to be larger in size than ε₂ in both, and no such range is 0.05 eV wide. Within that stretch it comes nearest at 1.32 eV, where ε is −0.04 + 27i across c and 0.55 + 27i along c."]}, "run_times": {"this_property": ["r²SCAN single point with independent-particle optics (8 atoms, 490 k-points, 245-point k-mesh for the optics, 115 bands, k·p interpolation between the k-points): 70 s on 4 vCPUs (AMD EPYC)."]}}